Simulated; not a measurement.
{"formula": "SnSe", "space_group": "Pnma", "property": "cell", "units": {"volume": "Å³ per atom", "a": "Å", "b": "Å", "c": "Å"}, "notes": ["A calculated cell leaves out zero-point and thermal expansion, unless its method names them.", "The starting structure is a calculated one from the Materials Project, with 8 atoms in the primitive cell.", "A method without structure_from relaxed the crystal itself. Its time sums all of its runs on this crystal, with any search of magnetic orders. A method with structure_from starts from that ground state, whose runs its time leaves out, and so does one with relaxed_again_from, which then relaxes the crystal by its own method. Runs on elements and free atoms, which many crystals share, are mostly left out too. Machines differ, so like runs' times can differ severalfold. K-points are counted before symmetry."], "notes_on_several_methods": [{"methods": ["MACE-MPA-0 (a learned potential that was trained on PBE), at its own relaxed structure and not DFT's", "PET-MAD (a learned potential that was trained on r²SCAN), at its own relaxed structure and not DFT's", "PET-OMat (a learned potential that was trained on PBE), at its own relaxed structure and not DFT's", "PET-OMATPES (a learned potential that was trained on r²SCAN), at its own relaxed structure and not DFT's"], "note": "If its parts are held together only weakly, the volume can be far off, since the energy then changes little with the gaps between them and no potential has dispersion."}], "calculated": {"learned potentials": [{"method": "MACE-MPA-0 (a learned potential that was trained on PBE), at its own relaxed structure and not DFT's", "program": "UPET 0.3.1; MACE 0.3.16; ASE 3.30", "calculation": "a look by learned potentials", "values": {"volume": 28.75}, "vCPU_hours": 0.34, "longest_run": "The learned potentials MACE-MPA-0, PET-MAD, PET-OMat and PET-OMATPES, relaxation in each (12 atoms): 41 s on 4 vCPUs (AMD EPYC)", "time_is_shared_with": ["PET-MAD", "PET-OMATPES", "PET-OMat"]}, {"method": "PET-MAD (a learned potential that was trained on r²SCAN), at its own relaxed structure and not DFT's", "program": "UPET 0.3.1; MACE 0.3.16; ASE 3.30", "calculation": "a look by learned potentials", "values": {"volume": 28.08}, "vCPU_hours": 0.34, "longest_run": "The learned potentials MACE-MPA-0, PET-MAD, PET-OMat and PET-OMATPES, relaxation in each (12 atoms): 41 s on 4 vCPUs (AMD EPYC)", "time_is_shared_with": ["PET-OMATPES", "PET-OMat", "MACE-MPA-0"]}, {"method": "PET-OMat (a learned potential that was trained on PBE), at its own relaxed structure and not DFT's", "program": "UPET 0.3.1; MACE 0.3.16; ASE 3.30", "calculation": "a look by learned potentials", "values": {"volume": 28.33}, "vCPU_hours": 0.34, "longest_run": "The learned potentials MACE-MPA-0, PET-MAD, PET-OMat and PET-OMATPES, relaxation in each (12 atoms): 41 s on 4 vCPUs (AMD EPYC)", "time_is_shared_with": ["PET-MAD", "PET-OMATPES", "MACE-MPA-0"]}, {"method": "PET-OMATPES (a learned potential that was trained on r²SCAN), at its own relaxed structure and not DFT's", "program": "UPET 0.3.1; MACE 0.3.16; ASE 3.30", "calculation": "a look by learned potentials", "values": {"volume": 28.25}, "vCPU_hours": 0.34, "longest_run": "The learned potentials MACE-MPA-0, PET-MAD, PET-OMat and PET-OMATPES, relaxation in each (12 atoms): 41 s on 4 vCPUs (AMD EPYC)", "time_is_shared_with": ["PET-MAD", "PET-OMat", "MACE-MPA-0"]}], "the local density approximation": [{"method": "LDA", "program": "our DFT code", "values": {"volume": 25.13, "a": 11.319, "b": 4.117, "c": 4.315}, "vCPU_hours": 0.39, "longest_run": "Our DFT code, LDA relaxation (8 atoms, 80 k-points, 10 steps): 1.9 min on 4 vCPUs (Intel Xeon)"}], "GGAs": [{"method": "AM05", "program": "VASP 6.6.1", "values": {"volume": 26.26, "a": 11.446, "b": 4.146, "c": 4.428}}, {"method": "BLYP", "program": "our DFT code", "caution": "Some of these results are doubtful; see the notes after them.", "values": {"volume": 36.31, "a": 13.567, "b": 4.265, "c": 5.02}, "vCPU_hours": 0.64, "longest_run": "Our DFT code, BLYP relaxation (8 atoms, 80 k-points, 25 steps): 5.4 min on 4 vCPUs (Intel Xeon)", "notes_on_the_results": {"notes": ["Its relaxation moved far from the starting structure, so its bonding may differ from the real crystal's.", "Its layers, chains or molecules are all but unbound in this functional, so its volume probably depends on where the relaxation stopped."]}}, {"method": "PBE", "program": "VASP 6.6.1", "values": {"volume": 28.31, "a": 11.75, "b": 4.198, "c": 4.591}}, {"method": "PBE", "program": "our DFT code", "values": {"volume": 28.31, "a": 11.79, "b": 4.206, "c": 4.568}, "vCPU_hours": 0.18, "longest_run": "Our DFT code, PBE single point with band energies (8 atoms, 100 k-points, bands at 125 k-points): 46 s on 4 vCPUs (Intel Xeon)"}, {"method": "PBEsol", "program": "our DFT code", "values": {"volume": 25.88, "a": 11.434, "b": 4.153, "c": 4.361}, "vCPU_hours": 0.55, "longest_run": "Our DFT code, PBEsol relaxation (8 atoms, 100 k-points, 8 steps): 2.8 min on 4 vCPUs (Intel Xeon)"}, {"method": "PBEsol", "program": "VASP 6.6.1", "values": {"volume": 25.89, "a": 11.414, "b": 4.15, "c": 4.372}}, {"method": "revPBE", "program": "our DFT code", "values": {"volume": 30.07, "a": 12.079, "b": 4.219, "c": 4.72}, "vCPU_hours": 0.28, "longest_run": "Our DFT code, revPBE relaxation (8 atoms, 168 k-points, 7 steps): 70 s on 4 vCPUs (Intel Xeon)"}, {"method": "RPBE", "program": "our DFT code", "values": {"volume": 31.31, "a": 12.352, "b": 4.223, "c": 4.802}, "vCPU_hours": 0.54, "longest_run": "Our DFT code, RPBE relaxation (8 atoms, 80 k-points, 13 steps): 5.1 min on 4 vCPUs (Intel Xeon)"}], "GGAs with dispersion forces": [{"method": "BEEF-vdW", "program": "VASP 6.6.1", "values": {"volume": 30.04, "a": 12.069, "b": 4.229, "c": 4.708}}, {"method": "optB86b-vdW", "program": "VASP 6.6.1", "values": {"volume": 27.02, "a": 11.59, "b": 4.187, "c": 4.455}}, {"method": "optB88-vdW", "program": "VASP 6.6.1", "values": {"volume": 28.11, "a": 11.757, "b": 4.208, "c": 4.545}}, {"method": "PBE+D3", "program": "our DFT code", "values": {"volume": 26.24, "a": 11.491, "b": 4.17, "c": 4.382}, "vCPU_hours": 0.29, "longest_run": "Our DFT code, PBE+D3 relaxation (8 atoms, 80 k-points, 10 steps): 2.1 min on 4 vCPUs (Intel Xeon)"}, {"method": "rev-vdW-DF2", "program": "VASP 6.6.1", "values": {"volume": 27.26, "a": 11.628, "b": 4.193, "c": 4.473}}, {"method": "revPBE+D3", "program": "our DFT code", "values": {"volume": 25.56, "a": 11.401, "b": 4.152, "c": 4.32}, "vCPU_hours": 0.42, "longest_run": "Our DFT code, revPBE+D3 relaxation (8 atoms, 100 k-points, 9 steps): 98 s on 4 vCPUs (Intel Xeon)"}, {"method": "rVV10", "program": "VASP 6.6.1", "values": {"volume": 28.89, "a": 11.845, "b": 4.248, "c": 4.593}}, {"method": "vdW-DF-cx", "program": "VASP 6.6.1", "values": {"volume": 26.21, "a": 11.472, "b": 4.17, "c": 4.384}}, {"method": "vdW-DF2", "program": "VASP 6.6.1", "values": {"volume": 33.21, "a": 12.537, "b": 4.323, "c": 4.902}}, {"method": "vdW-DF3-opt2", "program": "VASP 6.6.1", "values": {"volume": 27.03, "a": 11.596, "b": 4.188, "c": 4.453}}], "meta-GGAs": [{"method": "LAK", "program": "VASP 6.6.1", "values": {"volume": 32.1, "a": 12.287, "b": 4.16, "c": 5.024}}, {"method": "MS2", "program": "VASP 6.6.1", "values": {"volume": 26.88, "a": 11.587, "b": 4.206, "c": 4.413}}, {"method": "OFR2", "program": "VASP 6.6.1", "values": {"volume": 26.52, "a": 11.438, "b": 4.112, "c": 4.51}}, {"method": "r²SCAN", "program": "our DFT code", "values": {"volume": 28.29, "a": 11.68, "b": 4.124, "c": 4.7}, "vCPU_hours": 0.31, "longest_run": "Our DFT code, r²SCAN relaxation (8 atoms, 40 k-points, 9 steps): 61 s on 4 vCPUs (Intel Xeon)"}, {"method": "r²SCAN", "program": "VASP 6.6.1", "values": {"volume": 28.31, "a": 11.673, "b": 4.126, "c": 4.702}}, {"method": "r²SCAN", "program": "ABINIT 10.8.3", "values": {"volume": 28.24, "a": 11.655, "b": 4.12, "c": 4.704}}, {"method": "r²SCAN+D3", "program": "our DFT code", "values": {"volume": 27.25, "a": 11.527, "b": 4.115, "c": 4.595}, "vCPU_hours": 0.57, "longest_run": "Our DFT code, r²SCAN+D3 relaxation (8 atoms, 40 k-points, 10 steps): 1.9 min on 4 vCPUs (Intel Xeon)"}, {"method": "r²SCAN+D4", "program": "our DFT code", "values": {"volume": 27.98, "a": 11.668, "b": 4.122, "c": 4.654}, "vCPU_hours": 0.38, "longest_run": "Our DFT code, r²SCAN+D4 single point (8 atoms, 40 k-points, spin-polarised): 52 s on 4 vCPUs (Intel Xeon)"}, {"method": "r²SCAN+rVV10", "program": "our DFT code", "values": {"volume": 27.18, "a": 11.528, "b": 4.121, "c": 4.576}, "vCPU_hours": 0.61, "longest_run": "Our DFT code, r²SCAN+rVV10 relaxation (8 atoms, 40 k-points, 9 steps): 2.8 min on 4 vCPUs (Intel Xeon)"}, {"method": "SCAN", "program": "VASP 6.6.1", "values": {"volume": 27.89, "a": 11.57, "b": 4.106, "c": 4.698}}], "hybrid functionals": [{"method": "B3LYP", "program": "our DFT code", "values": {"volume": 33.48, "a": 12.72, "b": 4.174, "c": 5.045}, "vCPU_hours": 4.5, "longest_run": "Our DFT code, B3LYP relaxation (8 atoms, 30 k-points, 8 steps): 11 min on 16 vCPUs (Intel Xeon)"}, {"method": "HSE06", "program": "our DFT code", "values": {"volume": 27.84, "a": 11.667, "b": 4.14, "c": 4.61}, "vCPU_hours": 2.7, "longest_run": "Our DFT code, HSE06 single point with band energies (8 atoms, 72 k-points, bands at 5 k-points): 3.9 min on 16 vCPUs (Intel Xeon)"}, {"method": "HSE06", "program": "VASP 6.6.1", "values": {"volume": 27.66, "a": 11.649, "b": 4.131, "c": 4.599}}, {"method": "HSE06+D3", "program": "our DFT code", "values": {"volume": 25.21, "a": 11.242, "b": 4.092, "c": 4.384}, "vCPU_hours": 3.5, "longest_run": "Our DFT code, HSE06 single point with band energies (8 atoms, 72 k-points, bands at 8 k-points): 4.3 min on 16 vCPUs (Intel Xeon)"}, {"method": "HSEsol", "program": "our DFT code", "values": {"volume": 26.21, "a": 11.397, "b": 4.101, "c": 4.486}, "vCPU_hours": 6.6, "longest_run": "Our DFT code, HSEsol relaxation (8 atoms, 30 k-points, 9 steps): 13 min on 16 vCPUs (Intel Xeon)"}, {"method": "PBE0", "program": "our DFT code", "values": {"volume": 27.98, "a": 11.681, "b": 4.134, "c": 4.635}, "vCPU_hours": 2.2, "longest_run": "Our DFT code, PBE0 single point with band energies (8 atoms, 72 k-points, bands at 6 k-points): 4.2 min on 16 vCPUs (Intel Xeon)"}, {"method": "r²SCAN0", "program": "our DFT code", "values": {"volume": 28.31, "a": 11.7, "b": 4.094, "c": 4.728}, "vCPU_hours": 2.6, "longest_run": "Our DFT code, r²SCAN0 relaxation (8 atoms, 30 k-points, 7 steps): 7.1 min on 16 vCPUs (Intel Xeon)"}, {"method": "r²SCANh", "program": "our DFT code", "values": {"volume": 28.36, "a": 11.707, "b": 4.115, "c": 4.709}, "vCPU_hours": 3.2, "longest_run": "Our DFT code, r²SCANh relaxation (8 atoms, 30 k-points, 8 steps): 9.4 min on 16 vCPUs (Intel Xeon)"}], "quantum Monte Carlo and coupled clusters": [{"method": "AFQMC", "program": "Our DFT code; VASP 6.6.1", "structure_from": "r²SCAN+rVV10", "calculation": "AFQMC on the volume", "qualified_as": {"volume": "in a supercell of 16 atoms, carried to the infinite crystal by the RPA"}, "uncertainty_of_the_calculation": {"volume": 0.33}, "notes": ["Our DFT code calculated the energy by auxiliary-field quantum Monte Carlo (AFQMC) at 24.59, 27.18 and 30.04 Å³ per atom, in a supercell of 16 atoms at one k-point, with a basis made from PBEsol's orbitals. VASP carried it to the infinite crystal by the random-phase approximation (RPA) on Hartree–Fock orbitals. The cell's shape changes as it does under a slight pressure in r²SCAN+rVV10. At each volume, r²SCAN+rVV10 relaxed the atoms."], "values": {"volume": 26.95}}]}, "without_a_value": [{"methods": ["revTPSS in VASP"], "why": "Our set-up doesn't run it."}, {"methods": ["r²SCAN-L in VASP"], "why": "Our set-up doesn't run it."}]}